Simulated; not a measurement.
{"formula": "YCd3", "space_group": "Cmcm", "property": "relaxed structure and formation energy", "method": {"name": "r²SCAN", "program": "dft", "known_error": "On alloys and other crystals with few anions or none in our tests, it missed measured formation enthalpies by 0.05 eV per atom and volumes by 1.5% on average. Its competing phases and elements may have used one too. Put on one zero, their energies agreed within 0.13 meV per atom in nine of ten, but about one magnetic run in fifty ended in another state."}, "notes": ["The hull is built from a list of measured and predicted phases of these elements, in the same method. Most of those were relaxed by a learned potential and then loosely by DFT, which in a few left the potential's cell as it was.", "In our tests the cohesive energies of 22 transition metals missed by 0.4 eV per atom on average, and a compound carries its elements' errors in proportion.", "The states at the Fermi level are averaged over about 0.1 eV.", "A label such as Cd1 counts that element's sites, in the structure's order.", "The formation energy is relative to hcp Y (ferromagnetic in r²SCAN, unlike the real metal; the moments lower it by about 40 meV per atom) and hcp Cd."], "caution": "Some of these results are doubtful; see the notes after them.", "structure": {"cell": {"a": 7.044, "b": 10.934, "c": 4.845}, "sites": [["Y", "4c", 0, 0.1389, 0.25], ["Cd", "4c", 0, 0.6732, 0.25], ["Cd", "8g", 0.2153, 0.4076, 0.25]], "relaxed_in": "r²SCAN", "before_relaxation": {"source": "a measured one from the Crystallography Open Database", "space_group": "Cmcm", "cell": {"a": 7.044, "b": 10.864, "c": 4.837}, "sites": [["Y", "4c", 0, 0.1321, 0.25], ["Cd", "4c", 0, 0.6751, 0.25], ["Cd", "8g", 0.2129, 0.405, 0.25]]}}, "values": {"formation_energy_eV_per_atom": -0.329, "energy_above_hull_meV_per_atom": 0, "cohesive_energy_eV_per_atom": 2.16, "band_gap_eV": 0.0, "states_at_fermi_level_per_eV_per_atom": 0.46, "unenhanced_sommerfeld_coefficient_mJ_per_K2_per_mol_of_atoms": 1.07, "density_g_per_cm3": 7.59, "volume_Å3_per_atom": 23.32, "magnetic_order": "none", "dimensions_of_bonding": 3, "is_polar": false, "nearest_neighbours_Å": {"Cd–Cd": 2.99, "Y–Cd": 3.18}, "neighbours": {"Y": "12 Cd at 3.18 to 3.54 Å", "Cd1": "8 Cd (4 at 2.99, 2 at 3.25 and 2 at 3.28 Å) and 4 Y (2 at 3.18 and 2 at 3.54 Å) [anticuboctahedron]", "Cd2": "7 Cd at 2.99 to 3.28 Å and 4 Y (2 at 3.19, 1 at 3.23 and 1 at 3.31 Å)"}, "shortest_distances_of_other_pairs_Å": {"Y–Y": 3.88}, "lowest_mixture_of_other_formulas": [{"formula": "YCd5", "space_group": "C2/m", "share_of_atoms": 0.5, "formation_energy_eV_per_atom": -0.233, "structure_is_from": "Alexandria"}, {"formula": "YCd2", "space_group": "P6/mmm", "share_of_atoms": 0.5, "formation_energy_eV_per_atom": -0.384, "structure_is_from": "the Materials Project"}], "energy_above_that_mixture_meV_per_atom": -20}, "measured": ["Measured at an unlisted temperature: a = 7.044 Å, b = 10.864 Å and c = 4.837 Å (Bruzzone et al., Journal of the Less-Common Metals 30, 361, 1973; COD 1524117). The relaxed volume is 0.8% larger. In the measured cell, the relaxed fractional coordinates put every atom within 0.08 Å of its measured place. One Y atom's 2 nearest Y in the measured crystal lie at a mean of 3.75 Å, and in the relaxed one the same atoms lie at a mean of 3.89 Å. Either the calculation or the measurement may be at fault, since published coordinates are often much less sure than the cell.", "Measured: volume 23.13 Å³/atom (diffraction)."], "notes_on_the_results": {"notes": ["DFT reaches this structure both by itself and after a learned potential has taken the relaxation's first steps. No distortion of lower symmetry was looked for, except any that an order of spins or orbitals brings, so the crystal may be unstable against one.", "Another structure of this formula, one built by analogy with a form of TbCd₃, in space group P6_3/mmc, lies 2 meV per atom above the crystal, which counts as a tie, and has nearly the same volume.", "No lower state came from starting with parallel or opposed spins."]}, "run_times": {"relaxation_and_ground_state": ["r²SCAN single point, 9 runs (8 atoms): from 9 s (192 k-points, light settings) to 25 s (480 k-points) on 4 vCPUs (AMD EPYC), summing to 2.6 min.", "r²SCAN single point, 4 runs (16 atoms, spin-polarised, light settings): from 12 s (96 k-points) to 13 s (128 k-points) on 16 vCPUs (AMD EPYC), summing to 49 s.", "r²SCAN relaxation, 2 runs (8 atoms): 11 s (192 k-points, 6 steps) and 19 s (480 k-points, 5 steps) on 16 vCPUs (AMD EPYC).", "r²SCAN relaxation (8 atoms, 96 k-points, 3 steps): 11 s on 4 vCPUs (AMD EPYC).", "r²SCAN single point with band energies (8 atoms, 252 k-points, bands at 211 k-points): 14 s on 16 vCPUs (AMD EPYC).", "Together these used 36 vCPU-minutes."]}}